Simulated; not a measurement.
{"material": "amorphous SiO₂/largely crystalline HfO₂ with an oxide layer of 50% Ho and 50% Lu", "family": "dipole layers between amorphous silica and largely crystalline hafnia", "design": {"dopant": "Lu", "codopant": "Ho", "share": 50}, "added_cations_1e14_per_cm2": {"Ho": 3.63, "Lu": 3.63}, "method": "Learned potentials made this structure. NEP89 quenched the two films, and PET-MAD relaxed them, and then, with every mass set to 25 u, melted the middle of the stack at 5000 K, held it at 3200 K for 4.5 ps, cooled it to 1400 K in 9 ps and then to 100 K, and relaxed it. r²SCAN in our DFT code at 500 eV (PAW, Γ point, dipole correction) then relaxed it for up to 12 steps, towards 0.12 eV/Å. Atoms tagged 0 stayed where the potentials put them, and those tagged 2 moved as one body. The undoped stacks' and crystalline oxides' values were calculated beforehand in our DFT code, with the same PAW files. A threshold shift is the vacuum step of a blank, which is the same stack with a layer of HfO₂, less this stack's. The learned potential is poor for open 4f shells, so it melted Y in place of Ho, and only the DFT relaxation tells the two apart. There Ho is trivalent, with its 4f electrons held in the core, so their levels are left out of the gap.", "check_against_measurements": "This method missed its check: for six elements, differences between mean shifts were 0.32 V off, where 0.25 was allowed and predicting no change gives 0.44. That supports a large change's direction, and not its size. The other quantities are unchecked. No measured shift was compared for Ho. No measured shift was compared for Lu.", "limits": "There is no silicon channel, gate metal or fixed charge, and the layer was put at the interface by hand. The potentials have no explicit long-range electrostatics. PET-MAD's energies favour large dipoles more than r²SCAN's do, so it probably exaggerates differences between layers. The slab's free faces can set its gap. The melt's height is fixed by an assumed volume for each oxide, which the added thickness mostly repeats.", "note": "This is one small glass. Its step scatters from glass to glass by 0.6 to 1.2 V, depending on the layer, so only the mean of many is a prediction. A state's shares are as our DFT code divides it among the atoms, and another division would give other shares.", "caution": "Some of these results are doubtful; see the notes after them.", "zero_of_the_shifts": "The blank only adds HfO₂ to HfO₂, which should shift nothing, yet its vacuum step lies 0.26 ± 0.05 V from that of the stack with no layer, for an unknown cause. So the zero of these shifts is unsure by about that much, and those from the blank were mostly more negative than the measured ones. This layer's mean shift is negative from the blank and positive from the stack with no layer, so the calculation doesn't show which way it moves a threshold.", "threshold_shift_of_all_cells_V": {"mean": -0.219, "standard_error": 0.072, "cells": 128, "mean_from_the_stack_with_no_layer": 0.046}, "r2SCAN": {"vacuum_step_hafnia_less_silica_eV": -1.297, "slab_gap_eV": 4.245, "highest_filled_state_shares": {"O": 0.95, "Si": 0.0, "Hf": 0.05, "Lu": 0.0, "Ho": 0.0}, "lowest_empty_state_shares": {"O": 0.49, "Si": 0.02, "Hf": 0.37, "Lu": 0.07, "Ho": 0.05}, "threshold_shift_V": 0.151, "largest_force_left_eV_per_angstrom": 0.657, "dopants": {"Ho": {"effective_coordination_number": 4.68, "oxygen_bond_angstrom": 2.212, "share_of_its_oxygens_on_Si": 0.42, "share_of_its_oxygens_on_Hf": 0.63}, "Lu": {"effective_coordination_number": 5.36, "oxygen_bond_angstrom": 2.196, "share_of_its_oxygens_on_Si": 0.58, "share_of_its_oxygens_on_Hf": 0.53}}, "Si_O_Si_bridges": 40, "oxygens_on_one_Si": 16, "O_O_bonds": 0}, "structure_from_the_learned_potentials": {"cell_angstrom": [10.5, 10.5, 29.0], "elements": "O O O O O O O O O Si O O Si Si O Si Si Si O O O O O O O Si O O O O O Si O O O O O O O O O O Si Si Si O Si O O O Si O O O Si Si O O Si Si Si O Si O Si Si O O Si O Si Si O Hf O O Hf Hf Hf O O Hf Hf O O O O Hf O O O O Hf Hf Hf Hf Hf O O O O Hf Hf O O O Hf O Hf O O O Hf Hf O O Hf O O Hf O Hf O O O Hf Hf O O O O O O Hf O O O O O O O O O O O Lu Ho O Ho O O O O Ho Lu Ho O Lu O O O O Lu O", "tags": "01101110110101000101001000100111001000011100110111111101000100000100111121112212122111121122111111222112222212221121222222121221111122122212111111111111111111111111", "positions_angstrom": [[2.528, 2.356, 7.816], [2.428, 7.156, 11.172], [10.065, 0.428, 10.674], [9.384, 2.866, 5.543], [4.424, 0.375, 13.151], [0.218, 2.031, 12.606], [7.991, 6.482, 13.338], [5.701, 1.542, 8.201], [4.528, 1.411, 10.689], [2.383, 8.148, 9.854], [9.777, 0.232, 5.813], [0.956, 5.147, 12.171], [1.121, 2.605, 8.59], [7.33, 9.197, 10.894], [4.651, 5.591, 5.273], [5.046, 5.304, 8.428], [5.757, 1.38, 6.588], [10.004, 9.554, 9.799], [10.267, 6.33, 7.629], [8.366, 3.767, 12.314], [6.161, 8.542, 7.931], [0.676, 4.146, 8.433], [5.657, 3.554, 12.257], [8.3, 8.687, 6.261], [2.06, 7.514, 8.414], [2.782, 2.344, 6.197], [0.624, 8.587, 16.537], [6.246, 7.569, 5.488], [6.214, 5.723, 7.396], [8.831, 8.653, 10.477], [1.007, 9.004, 10.039], [0.806, 1.277, 11.302], [2.756, 3.814, 5.509], [6.211, 10.37, 6.114], [7.018, 2.273, 10.542], [10.495, 1.789, 7.748], [9.468, 9.701, 8.267], [2.093, 6.323, 6.104], [4.251, 1.66, 5.975], [3.831, 8.942, 9.664], [1.229, 2.326, 10.149], [6.273, 8.029, 10.509], [6.706, 8.83, 6.434], [8.045, 3.649, 6.13], [5.11, 4.746, 11.226], [3.109, 2.595, 12.874], [3.29, 5.213, 6.092], [5.839, 7.82, 14.152], [7.401, 9.545, 12.428], [4.621, 6.685, 9.139], [3.603, 1.214, 12.072], [5.57, 4.425, 9.698], [6.693, 10.373, 9.942], [9.102, 10.073, 18.104], [1.117, 7.121, 7.143], [7.163, 2.746, 12.092], [1.428, 1.684, 5.548], [7.371, 4.934, 5.301], [9.78, 4.975, 8.395], [1.392, 9.345, 15.196], [6.162, 5.963, 5.79], [6.855, 2.518, 6.153], [9.676, 9.382, 6.697], [8.59, 4.231, 7.57], [10.389, 1.69, 6.117], [5.253, 8.159, 9.257], [3.717, 4.89, 7.622], [0.492, 8.458, 6.451], [2.457, 5.75, 11.996], [9.204, 5.376, 9.813], [5.924, 1.297, 9.819], [6.411, 6.441, 13.479], [3.585, 9.142, 23.727], [5.772, 7.174, 16.176], [2.315, 2.63, 17.9], [9.224, 4.758, 17.524], [1.836, 2.742, 23.296], [1.837, 7.99, 23.294], [3.318, 1.638, 16.46], [7.088, 6.701, 23.663], [2.534, 3.375, 15.46], [3.585, 5.326, 22.196], [5.336, 7.99, 23.295], [0.114, 0.183, 20.053], [5.868, 5.454, 14.762], [7.192, 1.648, 13.266], [7.128, 5.662, 20.041], [0.09, 0.077, 22.196], [3.499, 4.8, 11.168], [1.863, 0.024, 18.107], [0.084, 3.892, 23.72], [5.335, 9.457, 21.907], [1.714, 1.444, 19.486], [5.35, 1.211, 19.529], [5.337, 6.422, 19.464], [1.694, 6.298, 19.371], [0.376, 9.159, 18.512], [7.848, 10.463, 15.301], [0.087, 6.703, 23.663], [3.588, 1.452, 23.669], [1.837, 4.206, 21.905], [7.355, 9.878, 17.019], [3.66, 9.137, 17.642], [8.838, 9.461, 21.903], [1.838, 1.479, 21.715], [8.84, 6.732, 21.709], [8.836, 2.74, 23.289], [0.087, 9.144, 23.72], [8.754, 1.262, 19.386], [7.083, 3.89, 23.716], [5.333, 1.478, 21.709], [7.087, 1.451, 23.66], [8.861, 4.83, 19.49], [0.618, 3.674, 16.979], [5.336, 6.729, 21.711], [2.266, 8.166, 18.899], [5.334, 2.74, 23.29], [8.836, 4.209, 21.902], [8.842, 1.481, 21.707], [0.086, 5.326, 22.194], [1.839, 6.728, 21.711], [7.086, 0.074, 22.194], [5.161, 8.24, 18.751], [3.586, 3.893, 23.722], [1.602, 5.455, 17.569], [7.085, 5.326, 22.194], [3.586, 0.075, 22.2], [10.371, 2.657, 15.428], [5.543, 9.265, 16.3], [5.81, 5.648, 17.625], [10.442, 2.429, 18.67], [3.52, 0.542, 20.119], [1.839, 9.454, 21.903], [8.838, 7.993, 23.291], [7.088, 0.266, 20.122], [3.586, 6.701, 23.666], [0.087, 1.451, 23.666], [5.334, 4.207, 21.9], [3.558, 5.646, 19.953], [7.087, 9.142, 23.72], [5.148, 3.025, 18.981], [0.231, 5.062, 20.118], [4.457, 0.56, 17.761], [3.77, 7.387, 16.545], [0.392, 5.271, 15.312], [4.442, 3.74, 14.167], [9.294, 5.603, 11.842], [7.695, 7.756, 16.719], [6.445, 3.422, 17.441], [10.243, 7.26, 18.718], [5.653, 6.014, 12.086], [2.745, 10.182, 15.798], [7.943, 3.12, 19.383], [9.299, 1.191, 14.151], [1.177, 3.561, 13.771], [9.67, 6.73, 16.572], [7.12, 1.264, 17.848], [2.282, 6.327, 15.418], [0.362, 10.327, 14.521], [3.016, 5.477, 13.569], [5.026, 2.555, 15.866], [1.805, 8.03, 14.381], [6.129, 10.051, 13.938], [2.188, 0.494, 11.648]]}, "structure_after_r2SCAN": {"cell_angstrom": [10.5, 10.5, 29.0], "elements": "O O O O O O O O O Si O O Si Si O Si Si Si O O O O O O O Si O O O O O Si O O O O O O O O O O Si Si Si O Si O O O Si O O O Si Si O O Si Si Si O Si O Si Si O O Si O Si Si O Hf O O Hf Hf Hf O O Hf Hf O O O O Hf O O O O Hf Hf Hf Hf Hf O O O O Hf Hf O O O Hf O Hf O O O Hf Hf O O Hf O O Hf O Hf O O O Hf Hf O O O O O O Hf O O O O O O O O O O O Lu Ho O Ho O O O O Ho Lu Ho O Lu O O O O Lu O", "tags": "01101110110101000101001000100111001000011100110111111101000100000100111121112212122111121122111111222112222212221121222222121221111122122212111111111111111111111111", "positions_angstrom": [[2.528, 2.356, 7.816], [2.493, 7.288, 11.163], [10.013, 0.378, 10.612], [9.384, 2.866, 5.543], [4.228, 0.74, 13.353], [0.073, 1.926, 12.476], [8.134, 6.54, 13.673], [5.701, 1.542, 8.201], [4.633, 1.286, 10.728], [2.388, 8.203, 9.818], [9.777, 0.232, 5.813], [0.985, 5.24, 11.976], [1.121, 2.605, 8.59], [7.374, 9.281, 10.864], [4.651, 5.591, 5.273], [5.046, 5.304, 8.428], [5.757, 1.38, 6.588], [9.983, 9.5, 9.778], [10.267, 6.33, 7.629], [8.341, 3.933, 12.235], [6.161, 8.542, 7.931], [0.676, 4.146, 8.433], [5.645, 3.598, 12.165], [8.3, 8.687, 6.261], [2.06, 7.514, 8.414], [2.782, 2.344, 6.197], [0.146, 8.386, 16.097], [6.246, 7.569, 5.488], [6.214, 5.723, 7.396], [8.826, 8.576, 10.478], [0.997, 9.013, 10.002], [0.77, 1.19, 11.236], [2.756, 3.814, 5.509], [6.211, 10.37, 6.114], [7.06, 2.379, 10.463], [10.495, 1.789, 7.748], [9.468, 9.701, 8.267], [2.093, 6.323, 6.104], [4.251, 1.66, 5.975], [3.816, 8.996, 9.554], [1.233, 2.27, 10.129], [6.18, 8.234, 10.548], [6.706, 8.83, 6.434], [8.045, 3.649, 6.13], [5.245, 4.821, 11.131], [2.955, 2.767, 12.487], [3.29, 5.213, 6.092], [5.739, 7.78, 13.843], [7.444, 9.666, 12.394], [4.692, 6.683, 9.193], [3.534, 1.309, 11.991], [5.594, 4.364, 9.617], [6.915, 10.48, 9.866], [8.727, 10.06, 17.733], [1.117, 7.121, 7.143], [7.173, 2.854, 12.015], [1.428, 1.684, 5.548], [7.371, 4.934, 5.301], [9.78, 4.975, 8.395], [1.035, 9.106, 14.797], [6.162, 5.963, 5.79], [6.855, 2.518, 6.153], [9.676, 9.382, 6.697], [8.59, 4.231, 7.57], [10.389, 1.69, 6.117], [5.235, 8.198, 9.239], [3.717, 4.89, 7.622], [0.492, 8.458, 6.451], [2.494, 5.861, 11.93], [9.231, 5.401, 9.824], [6.008, 1.326, 9.797], [6.519, 6.415, 13.394], [3.204, 9.01, 23.28], [5.4, 7.18, 15.874], [1.972, 2.378, 17.409], [8.854, 4.734, 16.944], [1.456, 2.61, 22.849], [1.456, 7.858, 22.847], [3.052, 1.559, 15.93], [6.707, 6.569, 23.216], [2.345, 3.371, 15.072], [3.205, 5.194, 21.749], [4.956, 7.858, 22.848], [-0.284, 0.052, 19.64], [5.824, 5.422, 14.53], [7.137, 1.728, 13.139], [6.715, 5.635, 19.601], [-0.291, -0.055, 21.748], [3.656, 5.036, 11.129], [1.376, -0.224, 17.698], [-0.297, 3.76, 23.273], [4.954, 9.325, 21.46], [1.332, 1.224, 19.026], [4.975, 1.124, 19.103], [4.944, 6.394, 19.072], [1.344, 6.137, 18.983], [-0.136, 8.942, 18.074], [7.553, 10.429, 15.148], [-0.294, 6.571, 23.216], [3.207, 1.32, 23.222], [1.456, 4.074, 21.458], [6.931, 9.824, 16.829], [3.194, 9.096, 17.296], [8.458, 9.329, 21.456], [1.458, 1.347, 21.268], [8.459, 6.6, 21.261], [8.456, 2.608, 22.842], [-0.294, 9.012, 23.273], [8.386, 1.319, 18.997], [6.703, 3.758, 23.269], [4.952, 1.346, 21.262], [6.707, 1.319, 23.212], [8.548, 5.159, 18.895], [0.252, 3.52, 16.654], [4.956, 6.597, 21.264], [1.794, 7.997, 18.488], [4.954, 2.608, 22.843], [8.455, 4.077, 21.454], [8.461, 1.349, 21.26], [-0.295, 5.194, 21.747], [1.458, 6.596, 21.264], [6.706, -0.058, 21.747], [4.821, 8.21, 18.309], [3.206, 3.761, 23.275], [1.327, 5.239, 17.226], [6.705, 5.194, 21.747], [3.206, -0.057, 21.753], [10.213, 2.429, 15.127], [5.181, 9.26, 15.863], [5.363, 5.601, 17.25], [10.131, 2.27, 18.237], [3.144, 0.317, 19.647], [1.458, 9.322, 21.456], [8.457, 7.861, 22.844], [6.721, 0.164, 19.68], [3.205, 6.569, 23.219], [-0.294, 1.319, 23.219], [4.953, 4.075, 21.453], [3.193, 5.536, 19.538], [6.706, 9.01, 23.272], [4.838, 2.969, 18.716], [-0.15, 4.922, 19.679], [4.046, 0.498, 17.323], [3.387, 7.366, 16.214], [0.088, 5.131, 14.855], [4.302, 3.738, 13.934], [9.322, 5.751, 11.828], [7.283, 7.708, 16.479], [6.142, 3.446, 17.193], [9.704, 7.015, 18.264], [6.176, 5.984, 11.841], [2.328, 9.986, 15.432], [7.8, 3.269, 18.857], [9.091, 0.975, 13.908], [0.947, 3.536, 13.472], [9.137, 6.604, 15.759], [6.707, 1.275, 17.541], [1.976, 6.133, 15.228], [0.041, 9.999, 13.971], [3.065, 5.576, 13.463], [4.774, 2.578, 15.649], [1.479, 7.766, 14.047], [5.93, 10.038, 13.795], [2.181, 0.446, 11.604]]}, "notes_on_the_results": {"known_limit": "Where our DFT code holds a lanthanide's 4f shell in the core, it uses pslibrary's PAW files with an added f projector. That projector was set by agreement with VASP, so a repeat in VASP isn't wholly independent. "}, "run_times": ["melt and quench of 2 cells with the learned potential PET-MAD, 64 runs (164 atoms): 3,390 to 8,119 s each on 4 vCPUs (AMD EPYC).", "r²SCAN relaxation in our DFT code, 128 runs (164 atoms): 139 to 1,400 s each on 16 vCPUs (AMD EPYC, Intel Xeon).", "HSE06 single point in our DFT code, 4 runs (164 atoms): 642 to 1,086 s each on 16 vCPUs (AMD EPYC, Intel Xeon)."]}